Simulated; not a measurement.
{"formula": "Cs2NiU3O12", "space_group": "R-3m", "property": "spin–orbit splittings at the band edges", "method": {"name": "r²SCAN with spin–orbit coupling", "program": "dft", "known_error": "In our tests on 11 semiconductors with no atom heavier than tellurium, r²SCAN's split-off energies were typically 5% under the measured ones (in Carrier and Wei, arXiv:cond-mat/0403409), while its gaps are usually too narrow, and its spin splittings have had only one test against measurement (Sakano et al., arXiv:1205.3005)."}, "notes": ["The bands, and so the gap, were made self-consistent with spin–orbit coupling, with no atom moved.", "The crystal has an inversion, which with time reversal keeps every level twofold, so no band's spins are split.", "Coordinates of k are in the reciprocal axes of the conventional cell.", "The remaining notes are on the crystal's structure and ground state.", "In our tests on UO₂, CeO₂ and CeF₃, the gap in r²SCAN+U was about 1 to 3 eV too narrow (against the measured gaps in Chen and Kaltsoyannis, J. Phys. Chem. C 126, 11426, 2022; Lukens et al., Chemical Science, 2023; and Itoh et al., Journal of Luminescence, 2009).", "With spin–orbit coupling a gap in r²SCAN+U is usually too narrow, so it needn't be nearer the real one than the gap without."], "structure": {"cell": {"a": 7.832, "c": 17.339}, "sites": [["Cs", "6c", 0, 0, 0.3718], ["Ni", "3a", 0, 0, 0], ["U", "9d", 0.5, 0, 0.5], ["O", "18h", 0.1131, 0.8869, 0.9395], ["O", "18h", 0.1273, 0.8727, 0.1996]], "relaxed_in": "r²SCAN+U (U = 2.4 eV on Ni and 1 eV on uranium)", "starting_structure": "a calculated one from the Alexandria database"}, "values": {"r²SCAN_gap_without_the_coupling_eV": 1.28, "r²SCAN_gap_with_the_coupling_eV": 1.05, "valence_top_at": "Γ", "conduction_bottom_at": "zone-boundary point k = (0, 0, 1.5)", "valence_spin_splitting_meV": 0, "valence_spin_splitting_coefficient_α_eV_Å": 0, "conduction_spin_splitting_meV": 0, "conduction_spin_splitting_coefficient_α_eV_Å": 0}, "ground_state": {"method": "r²SCAN+U", "program": "dft", "energy_above_hull_meV_per_atom": 67, "magnetic_order": "none"}, "notes_on_the_results": {"notes": ["Without the coupling, neither edge is a threefold level that lies clear of the other bands, so no split-off energy is given."]}, "run_times": {"this_property": ["r²SCAN single point, 2 runs (18 atoms): 13 s (3×3×3 k-mesh) and 25 s (5×5×5 k-mesh) on 4 vCPUs (Intel Xeon).", "r²SCAN single point with band energies, 2 runs (18 atoms, 3×3×3 k-mesh): 9 s (bands at 42 k-points) and 10 s (bands at 50 k-points) on 16 vCPUs (Intel Xeon).", "r²SCAN+SOC single point with band energies (18 atoms, 3×3×3 k-mesh, with a search for the band edges over many further k-points): 19 s on 16 vCPUs (Intel Xeon).", "Together these used 13 vCPU-minutes."]}}